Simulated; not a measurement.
{"formula": "NaReO4", "space_group": "I4_1/a", "property": "orbital make-up of the electronic states", "method": {"name": "r²SCAN, with Löwdin's projections of the states", "program": "our DFT code", "known_error": "In our tests on 61 crystals, our DFT code and VASP agreed within 0.05 eV on a centre and 1 point on a share nine times in ten, but another choice of orbitals often changes a share by 10 to 60% of itself, and typically moves a centre by 0.1 eV, or by 0.3 for an early metal's d and 0.7 for a metal's p."}, "notes": ["Our DFT code projects the states on free atoms' orbitals, made orthogonal by Löwdin's method, and our own script averages over energy, so counts and shares are approximate.", "A shell's centre is the mean energy of the middle 80% of its filled states, over all its element's atoms, and its marks are the means around their 10% and 90% points. Its count includes its share of the bonds, so a formally empty shell has one too.", "What a shell has below the lowest energy that is counted, as in the 2s bands of N, O and F, is left out, so its count can be short.", "Energies are from the valence-band top, and states are counted down to −12 eV. A shell may have gaps between its marks, so its centre is a mean and needn't be a level. Weight in a distant band can pull a mark far out, and the centre too.", "The shares of the highest filled and the lowest empty state are means over any states that are degenerate with them. Those within 0.3 eV can differ, since a flatter band nearby can outweigh that state.", "The rest of the states lies in shells that aren't named, such as most elements' outer s, or in no orbital, as between the atoms. Most metals' empty p shells aren't projected on, so their neighbours' counts and shares take in part of that weight.", "These states are calculated without spin–orbit coupling, which would split Re 5d.", "The remaining notes are on the crystal's structure and ground state.", "The gap in r²SCAN is typically 20 to 30% too narrow, by our tests."], "structure": {"origin_choice": 2, "cell": {"a": 5.345, "c": 11.575}, "sites": [["Na", "4a", 0, 0.25, 0.125], ["Re", "4b", 0, 0.25, 0.625], ["O", "16f", 0.1351, 0.0188, 0.7094]], "relaxed_in": "r²SCAN", "starting_structure": "a calculated one from the Materials Project"}, "values": {"filled_shells": {"Re 5d": {"electrons_per_atom": 3.8, "centre_eV": -4.22, "lower_mark_eV": -4.9, "upper_mark_eV": -3.5}, "O 2p": {"electrons_per_atom": 4.7, "centre_eV": -2.0, "lower_mark_eV": -4.5, "upper_mark_eV": -0.3}}, "shares_within_0.3_eV_of_the_valence_band_top_percent": {"O 2p": 98, "the rest": 2}, "shares_within_0.3_eV_of_the_conduction_band_bottom_percent": {"Re 5d": 50, "O 2p": 42, "the rest": 9}, "shares_of_the_highest_filled_state_percent": {"O 2p": 99, "the rest": 1}, "shares_of_the_lowest_empty_state_percent": {"Re 5d": 50, "O 2p": 38, "the rest": 12}}, "ground_state": {"method": "r²SCAN", "program": "our DFT code", "energy_above_hull_meV_per_atom": 0, "magnetic_order": "none"}, "run_times": {"this_property": ["Our DFT code, r²SCAN single point with density of states (12 atoms, 5×5×5 k-mesh, 12×12×12 k-mesh for the density of states): 10 s on 16 vCPUs (AMD EPYC)."]}}